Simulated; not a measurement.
{"formula": "LaPdGa2Ge", "space_group": "Imm2", "property": "plasma frequency and Fermi velocity", "method": {"name": "r²SCAN", "program": "The DFT code and BoltzTraP2 26.3.1", "known_error": "In our tests on 28 metals, its plasma frequencies missed the measured ones by 13% in the median and were mostly too high, most of all in the magnets Fe and FeSn, at 1.7 and 2.6 times the measured."}, "notes": ["BoltzTraP2 interpolated the bands from 331 irreducible k-points. The sums over the Fermi surface are at 300 K, without spin–orbit coupling. The plasma frequency is Drude's, unscreened. All electrons are taken to have one mean free path λ, which isn't calculated. Correlations that make electrons heavier are left out."], "values": {"plasma_frequency_eV": 3.8, "rms_fermi_velocity_1e5_m_per_s": 6.69, "resistivity_times_mean_free_path_1e-16_ohm_m2": 23.9, "lowest_plasma_frequency_eV": 2.93, "highest_plasma_frequency_eV": 4.25, "resistivity_times_mean_free_path_along_best_axis_1e-16_ohm_m2": 19.1, "resistivity_times_mean_free_path_along_worst_axis_1e-16_ohm_m2": 32.6}, "structure": {"cell": {"a": 4.235, "b": 4.306, "c": 10.732}, "sites": [["La", "2a", 0, 0, 0], ["Pd", "2b", 0, 0.5, 0.2532], ["Ga", "2a", 0, 0, 0.6202], ["Ga", "2b", 0, 0.5, 0.7462], ["Ge", "2a", 0, 0, 0.3852]], "relaxed_in": "r²SCAN", "starting_structure": "a calculated one from the Alexandria database"}, "ground_state": {"method": "r²SCAN", "program": "dft", "energy_above_hull_meV_per_atom": 13, "magnetic_order": "none"}, "notes_on_the_results": {"notes": ["The plasma frequency is 4.25 eV along a, 4.07 along b and 2.93 along c, with a root mean square of 3.80. On their own k-mesh, these sums have 0.24 states per eV and atom at the Fermi level.", "The resistivity times λ is 19.1 × 10⁻¹⁶ Ω m² along a, 23.5 along b and 32.6 along c, with a harmonic mean of 23.9."]}, "run_times": {"this_property": ["r²SCAN single point with band energies, 3 runs (5 atoms, 480 k-points): from 21 s (bands at 152 k-points) to 32 s (bands at 320 k-points) on 4 vCPUs (AMD EPYC), summing to 84 s.", "BoltzTraP2, band interpolation and Boltzmann transport, 2 runs (5 atoms, 2 bands): 5 s (152 irreducible k-points) and 5 s (331 irreducible k-points) on 4 vCPUs (AMD EPYC).", "Together these used 6.3 vCPU-minutes."]}}